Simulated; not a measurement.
{"formula": "Ca2SnO4", "space_group": "Pbam", "property": "relaxed structure and formation energy", "method": {"name": "r²SCAN", "program": "dft", "known_error": "On oxides and halides in our tests, it missed measured formation enthalpies by 0.07 eV per atom and volumes by 1% on average. Its competing phases and elements may have used one too. Put on one zero, their energies agreed within 0.13 meV per atom in nine of ten, but about one magnetic run in fifty ended in another state."}, "notes": ["A learned potential took the relaxation's first steps, and DFT finished it. No distortion of lower symmetry was looked for, except any that an order of spins or orbitals brings, so the crystal may be unstable against one.", "The values with spin–orbit coupling rest on a further run, with no atom moved. All the others leave it out.", "The hull is built from a list of measured and predicted phases of these elements, in the same method. Most of those were relaxed by a learned potential and then loosely by DFT, which in a few left the potential's cell as it was.", "A label such as O1 counts that element's sites, in the structure's order.", "The formation energy is relative to fcc Ca, grey Sn and O₂ molecules.", "The gap in r²SCAN is typically 20 to 30% too narrow, by our tests."], "values": {"formation_energy_eV_per_atom": -2.732, "energy_above_hull_meV_per_atom": 0, "cohesive_energy_eV_per_atom": 5.42, "band_gap_eV": 3.52, "gap_is_direct": true, "least_direct_gap_eV": 3.52, "density_g_per_cm3": 4.79, "volume_Å3_per_atom": 13.02, "magnetic_order": "none", "formation_energy_with_spin_orbit_eV_per_atom": -2.728, "band_gap_with_spin_orbit_eV": 3.53, "least_direct_gap_with_spin_orbit_eV": 3.53, "dimensions_of_bonding": 3, "is_polar": false, "nearest_neighbours_Å": {"Sn–O": 2.03, "Ca–O": 2.35}, "neighbours": {"Ca": "7 O at 2.35 to 2.78 Å", "Sn": "6 O (2 at 2.03 and 4 at 2.14 Å) [SnO₆ octahedron, angles 81 to 99°]", "O1": "2 Sn at 2.14 Å and 3 Ca (1 at 2.36, 1 at 2.52 and 1 at 2.78 Å)", "O2": "1 Sn at 2.03 Å and 4 Ca (2 at 2.35 and 2 at 2.36 Å)"}, "shortest_distances_of_other_pairs_Å": {"Ca–Ca": 3.16, "Sn–Sn": 3.27, "Ca–Sn": 3.45}, "lowest_mixture_of_other_formulas": [{"formula": "CaSnO3", "space_group": "Pnma", "share_of_atoms": 0.714, "formation_energy_eV_per_atom": -2.5, "structure_is_from": "the Materials Project"}, {"formula": "CaO", "space_group": "Fm-3m", "share_of_atoms": 0.286, "formation_energy_eV_per_atom": -3.219, "structure_is_from": "the Materials Project"}], "energy_above_that_mixture_meV_per_atom": -26}, "measured": ["Measured at an unlisted temperature: a = 5.754 Å, b = 9.702 Å and c = 3.266 Å (Yamane et al., Journal of Solid State Chemistry 181, 2559, 2008; COD 1529022). The relaxed volume is the same. In the measured cell, the relaxed fractional coordinates put every atom within 0.03 Å of its measured place.", "The measured bulk modulus is 125 ± 5 GPa, at room temperature, by x-ray diffraction under pressure, on a powder (Anzellini et al., The Journal of Physical Chemistry C, 2024).", "The measured slope of the bulk modulus with pressure is 4.7, at room temperature, by x-ray diffraction under pressure, on a powder (Anzellini et al., The Journal of Physical Chemistry C, 2024).", "The measured span of the chemical-shift tensor of its Sn atoms is 205 ppm, by ¹¹⁹Sn NMR (quoted by Alkan et al., 2016).", "Measured: band gap 5.05 eV.", "Measured: volume 13.02 Å³/atom (diffraction)."], "structure": {"cell": {"a": 5.743, "b": 9.717, "c": 3.266}, "sites": [["Ca", "4g", 0.0702, 0.3184, 0], ["Sn", "2b", 0, 0, 0.5], ["O", "4g", 0.2274, 0.0483, 0], ["O", "4h", 0.1357, 0.8073, 0.5]], "relaxed_in": "r²SCAN", "before_relaxation": {"source": "a measured one from the Crystallography Open Database", "space_group": "Pbam", "cell": {"a": 5.754, "b": 9.702, "c": 3.266}, "sites": [["Ca", "4g", 0.0718, 0.3177, 0], ["Sn", "2b", 0, 0, 0.5], ["O", "4g", 0.2257, 0.0502, 0], ["O", "4h", 0.1369, 0.8097, 0.5]]}}, "notes_on_the_results": {"notes": ["Through its 7 O, Ca shares faces with 2 Ca, edges with 3 Ca and 4 Sn, and corners with 6 Ca and 2 Sn. Through its 6 O, Sn shares edges with 8 Ca and 2 Sn, and corners with 4 Ca.", "Learned potentials relaxed some other structures of this formula and put them higher, and DFT didn't calculate them. The nearest are in space groups Imma, P4_2/ncm and Pccn, and are estimated to lie about 75, 80 and 80 meV per atom higher.", "The relaxed crystal is itself among the listed phases, one from the Materials Project, and the Materials Project or the COD lists a sample in its space group.", "No moments survive from a start with parallel spins.", "The band gap is direct, at Γ. The valence bands are as high at the zone-boundary point k = (0, 0, 0.5), to within 0.01 eV. Here k is in the reciprocal axes of the conventional cell."]}, "run_times": {"relaxation_and_ground_state": ["r²SCAN single point (14 atoms, 60 k-points, spin-polarised): 8 s on 16 vCPUs (AMD EPYC).", "r²SCAN single point, 2 runs (14 atoms): 3 s (30 k-points) and 12 s (210 k-points) on 4 vCPUs.", "r²SCAN relaxation (14 atoms, 60 k-points, 4 steps): 13 s on 4 vCPUs (Intel Xeon 6975P-C).", "r²SCAN single point with band energies, 2 runs (14 atoms, 60 k-points): 10 s (bands at 25 k-points) and 20 s (bands at 90 k-points) on 4 vCPUs (Intel Xeon 6975P-C).", "r²SCAN+SOC single point with band energies (14 atoms, 30 k-points, bands at 13 k-points): 24 s on 4 vCPUs (Intel Xeon 6975P-C).", "Together these used 7.6 vCPU-minutes."]}}